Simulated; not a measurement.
{"material": "In₂Se₃-oct on GeSe", "family": "stacked monolayers of unlike semiconductors", "design": {"first": "GeSe", "second": "In2Se3-oct"}, "what": "The band offsets of one monolayer on another. The barrier for an electron is the second sheet's conduction edge less the first's, and for a hole the first's valence edge less the second's. Where a sheet's two faces are of different elements, the one named last faces the other sheet. A polar sheet's free structure may be given either way up. No sheet's stability was tested. Structures are Cartesian, in Å.", "method": "Each free sheet is relaxed in r²SCAN+rVV10 within its structure type, after a rough relaxation in PBEsol. Its band edges against the vacuum are HSE06's, with r²SCAN's shift by spin–orbit coupling. A slightly strained common cell, relaxed in r²SCAN+rVV10, adds the dipole that joining makes. It stands for a twisted or incommensurate stack, on which the spacing and binding depend. The sheets' mixing of states and screening of each other are left out, as are excitons, and an alloy is one ordered cell. All is in VASP, without spin polarisation.", "check_against_measurements": {"summary": "No barrier for electrons was scored against a measurement in this family. Five between dichalcogenides of Mo, W or Pt were missed by 0.07 eV on average (Baranowski 2017, Li 2021, Catanzaro 2023, Zhao 2024, Zhang 2025). The one that was found for another sheet, from MoS₂ into BN, is converted from two measurements for holes that disagree (Xing 2020, Huberich 2026), and the calculation is 1.3 eV under their mean. The barrier for holes failed its check, mostly through doubtful measurements that it missed by up to 2.8 eV, as from WSe₂ into SnS₂ (Zribi 2019). It was 0.4 to 0.5 eV too small into BN from three dichalcogenides (Ulstrup 2019, Sushko 2020, Magorrian 2022), and 0.4 too large from MoSe₂ into PbI₂ (Xiao 2020). From WS₂ into GaS it is 0.97 eV, against 0.58 for stoichiometric GaS and 0.92 for a sulphur-poor film (Lu 2021). The least change below is a guess from those misses. No binding energy was checked.", "properties": {"barrier for electrons": {"bar": "unchecked", "least_change_taken_as_resolved": "0.6 eV"}}, "failed": {"barrier for holes": "an error in a change of 1.12 eV, against a bar of 0.35 and 1.07 for predicting no change, mostly through three doubtful measurements among nine"}}, "caution": "Some of these results are doubtful; see the notes after them.", "first": {"name": "GeSe", "formula": "GeSe", "structure_type": "puckered, like black phosphorus", "edges_against_the_facing_vacuum_eV": {"r2SCAN": {"valence": -4.908, "conduction": -3.314}, "HSE06": {"valence": -5.065, "conduction": -3.193}, "HSE06_with_spin_orbit_shift": {"valence": -5.048, "conduction": -3.229}}, "edges_in_this_cell's_zone": ["0.55 Å⁻¹ from Γ", "0.65 Å⁻¹ from Γ"], "gap_eV": 1.819, "least_direct_gap_eV": 2.076, "vacuum_rise_from_far_to_facing_side_eV": -0.0, "before_relaxing": {"symbols": ["Ge", "Se", "Ge", "Se"], "cell": [[3.96, 0.0, 0.0], [0.0, 4.368, 0.0], [0.0, 0.0, 16.544]], "positions": [[0.0, 0.17472, 9.544], [1.98, 2.00928, 9.544], [1.98, 2.35872, 7.0], [0.0, -0.17472, 7.0]]}, "relaxed": {"symbols": ["Ge", "Se", "Ge", "Se"], "cell": [[3.786147, 0.0, 0.0], [0.0, 4.580577, 0.0], [0.0, 0.0, 16.58345]], "positions": [[0.0, 0.279277, 9.58345], [1.893074, 2.011011, 9.462981], [1.893074, 2.569566, 7.0], [0.0, 4.3013, 7.120468]]}}, "second": {"name": "In2Se3-oct", "formula": "In2Se3", "structure_type": "the polar α form, whose octahedral In is nearer the other sheet for oct, and whose tetrahedral In for tet", "edges_against_the_facing_vacuum_eV": {"r2SCAN": {"valence": -6.705, "conduction": -5.499}, "HSE06": {"valence": -6.989, "conduction": -5.432}, "HSE06_with_spin_orbit_shift": {"valence": -6.934, "conduction": -5.43}}, "edges_in_this_cell's_zone": ["Γ", "Γ"], "gap_eV": 1.504, "least_direct_gap_eV": 1.504, "vacuum_rise_from_far_to_facing_side_eV": 1.433, "before_relaxing": {"symbols": ["Se", "In", "Se", "In", "Se"], "cell": [[4.0348, 0.0, 0.0], [-2.0174, 3.494239, 0.0], [0.0, 0.0, 20.217328]], "positions": [[0.0, 0.0, 7.0], [0.0, 2.329493, 8.199109], [0.0, 2.329493, 10.819109], [2.0174, 1.164746, 12.018218], [0.0, 0.0, 13.217328]]}, "relaxed": {"symbols": ["Se", "In", "Se", "In", "Se"], "cell": [[4.032916, 0.0, 0.0], [-2.016458, 3.492607, 0.0], [0.0, 0.0, 20.744168]], "positions": [[0.0, 0.0, 7.0], [-0.0, 2.328405, 8.237844], [-0.0, 2.328405, 10.748834], [2.016458, 1.164202, 12.42927], [0.0, 0.0, 13.744168]]}}, "alignment": "type III by the free sheets, with the conduction edge of In₂Se₃-oct 0.38 eV below the valence edge of GeSe. The dipole would part those edges by 0.26 eV, but it includes electrons that cross between the sheets, which can't open a gap", "barriers_from_first_into_second_eV": {"electron": -1.562, "hole": 1.247}, "stack": {"principal_strains": [[0.0093, -0.0213], [0.0228, -0.0091]], "spacing_A": 3.302, "rigid_binding_meV_per_A2": 17.96, "rise_of_second_sheet_by_the_dipole_eV": 0.639, "before_relaxing": {"symbols": ["Ge", "Se", "Ge", "Se", "Ge", "Se", "Ge", "Se", "Ge", "Se", "Ge", "Se", "Ge", "Se", "Ge", "Se", "Ge", "Se", "Ge", "Se", "Ge", "Se", "Ge", "Se", "Ge", "Se", "Ge", "Se", "Ge", "Se", "Ge", "Se", "Ge", "Se", "Ge", "Se", "Ge", "Se", "Ge", "Se", "Se", "In", "Se", "In", "Se", "Se", "In", "Se", "In", "Se", "Se", "In", "Se", "In", "Se", "Se", "In", "Se", "In", "Se", "Se", "In", "Se", "In", "Se", "Se", "In", "Se", "In", "Se", "Se", "In", "Se", "In", "Se", "Se", "In", "Se", "In", "Se", "Se", "In", "Se", "In", "Se", "Se", "In", "Se", "In", "Se", "Se", "In", "Se", "In", "Se", "Se", "In", "Se", "In", "Se"], "cell": [[11.992624, 0.0, 0.0], [-0.086834, 14.284585, 0.0], [0.0, 0.0, 27.026618]], "positions": [[9.358434, 2.682731, 9.58345], [6.796874, 3.031104, 9.462981], [6.360278, 2.682731, 7.0], [6.214609, 0.174186, 7.120468], [5.69118, 14.1104, 9.58345], [3.216454, 0.174186, 9.462981], [2.693023, 14.1104, 7.0], [2.547355, 11.601854, 7.120468], [10.522963, 8.396566, 9.58345], [7.961402, 8.744938, 9.462981], [7.524806, 8.396566, 7.0], [7.379138, 5.88802, 7.120468], [6.942543, 5.539648, 9.58345], [4.380982, 5.888021, 9.462981], [3.944386, 5.539648, 7.0], [3.798718, 3.031103, 7.120468], [3.362123, 2.682731, 9.58345], [0.800562, 3.031104, 9.462981], [0.363966, 2.682731, 7.0], [0.218298, 0.174186, 7.120468], [11.687492, 14.1104, 9.58345], [9.212765, 0.174186, 9.462981], [8.689335, 14.1104, 7.0], [8.543667, 11.601854, 7.120468], [8.107071, 11.253483, 9.58345], [5.545511, 11.601855, 9.462981], [5.108915, 11.253483, 7.0], [4.963246, 8.744937, 7.120468], [4.526651, 8.396566, 9.58345], [1.965091, 8.744938, 9.462981], [1.528495, 8.396566, 7.0], [1.382826, 5.88802, 7.120468], [0.946231, 5.539648, 9.58345], [10.377294, 5.888021, 9.462981], [9.940698, 5.539648, 7.0], [9.79503, 3.031103, 7.120468], [2.11076, 11.253483, 9.58345], [11.541823, 11.601855, 9.462981], [11.105227, 11.253483, 7.0], [10.959558, 8.744937, 7.120468], [10.282144, 3.741146, 20.026618], [8.29061, 2.550764, 18.788774], [8.29061, 2.550764, 16.277784], [8.276138, 4.931529, 14.597348], [10.282144, 3.741146, 13.28245], [8.305082, 0.17, 20.026618], [6.226713, 13.264203, 18.788774], [6.226713, 13.264203, 16.277784], [6.299076, 1.360382, 14.597348], [8.305082, 0.17, 13.28245], [10.238727, 10.883439, 20.026618], [8.247193, 9.693057, 18.788774], [8.247193, 9.693057, 16.277784], [8.232721, 12.073821, 14.597348], [10.238727, 10.883439, 13.28245], [8.261665, 7.312293, 20.026618], [6.270131, 6.12191, 18.788774], [6.270131, 6.12191, 16.277784], [6.255659, 8.502675, 14.597348], [8.261665, 7.312293, 13.28245], [6.284603, 3.741146, 20.026618], [4.293069, 2.550764, 18.788774], [4.293069, 2.550764, 16.277784], [4.278597, 4.931529, 14.597348], [6.284603, 3.741146, 13.28245], [4.307541, 0.17, 20.026618], [2.229172, 13.264203, 18.788774], [2.229172, 13.264203, 16.277784], [2.301535, 1.360382, 14.597348], [4.307541, 0.17, 13.28245], [6.241186, 10.883439, 20.026618], [4.249651, 9.693057, 18.788774], [4.249651, 9.693057, 16.277784], [4.23518, 12.073821, 14.597348], [6.241186, 10.883439, 13.28245], [4.264124, 7.312293, 20.026618], [2.272589, 6.12191, 18.788774], [2.272589, 6.12191, 16.277784], [2.258118, 8.502675, 14.597348], [4.264124, 7.312293, 13.28245], [2.287062, 3.741146, 20.026618], [0.295527, 2.550764, 18.788774], [0.295527, 2.550764, 16.277784], [0.281056, 4.931529, 14.597348], [2.287062, 3.741146, 13.28245], [0.31, 0.17, 20.026618], [10.224255, 13.264203, 18.788774], [10.224255, 13.264203, 16.277784], [10.296617, 1.360382, 14.597348], [0.31, 0.17, 13.28245], [2.243645, 10.883439, 20.026618], [0.25211, 9.693057, 18.788774], [0.25211, 9.693057, 16.277784], [0.237638, 12.073821, 14.597348], [2.243645, 10.883439, 13.28245], [0.266583, 7.312293, 20.026618], [10.267672, 6.12191, 18.788774], [10.267672, 6.12191, 16.277784], [10.2532, 8.502675, 14.597348], [0.266583, 7.312293, 13.28245]]}, "relaxed": {"symbols": ["Ge", "Se", "Ge", "Se", "Ge", "Se", "Ge", "Se", "Ge", "Se", "Ge", "Se", "Ge", "Se", "Ge", "Se", "Ge", "Se", "Ge", "Se", "Ge", "Se", "Ge", "Se", "Ge", "Se", "Ge", "Se", "Ge", "Se", "Ge", "Se", "Ge", "Se", "Ge", "Se", "Ge", "Se", "Ge", "Se", "Se", "In", "Se", "In", "Se", "Se", "In", "Se", "In", "Se", "Se", "In", "Se", "In", "Se", "Se", "In", "Se", "In", "Se", "Se", "In", "Se", "In", "Se", "Se", "In", "Se", "In", "Se", "Se", "In", "Se", "In", "Se", "Se", "In", "Se", "In", "Se", "Se", "In", "Se", "In", "Se", "Se", "In", "Se", "In", "Se", "Se", "In", "Se", "In", "Se", "Se", "In", "Se", "In", "Se"], "cell": [[11.992624, 0.0, 0.0], [-0.086834, 14.284585, 0.0], [0.0, 0.0, 26.6693]], "positions": [[9.344141, 2.689068, 9.625979], [6.802469, 2.990133, 9.473418], [6.350417, 2.694804, 7.009545], [6.230033, 0.156402, 7.164348], [5.656301, 14.127845, 9.647348], [3.191913, 0.138194, 9.482681], [2.692929, 14.123579, 7.0], [2.55676, 11.576908, 7.10151], [10.508551, 8.419382, 9.672202], [7.958299, 8.737914, 9.530872], [7.515085, 8.420174, 7.064665], [7.39501, 5.877813, 7.196279], [6.922466, 5.53559, 9.668699], [4.382169, 5.859136, 9.535656], [3.936044, 5.559838, 7.067933], [3.80986, 3.017067, 7.169292], [3.34694, 2.686239, 9.651045], [0.799396, 2.992197, 9.536616], [0.367842, 2.709189, 7.052903], [0.242143, 0.162474, 7.071001], [11.699274, 14.147286, 9.560203], [9.235007, 0.1441, 9.46773], [8.679689, 14.126073, 7.007399], [8.563266, 11.585817, 7.179794], [8.070934, 11.282783, 9.661717], [5.520219, 11.586085, 9.479195], [5.092165, 11.26872, 7.007102], [4.97579, 8.724024, 7.163519], [4.52875, 8.414249, 9.660498], [1.983151, 8.735898, 9.564752], [1.530612, 8.424164, 7.089863], [1.393107, 5.877961, 7.187107], [0.938514, 5.5501, 9.665666], [10.386427, 5.86763, 9.562921], [9.934975, 5.567618, 7.086071], [9.820145, 3.025389, 7.153408], [2.122586, 11.290985, 9.617183], [11.564442, 11.596201, 9.538247], [11.101182, 11.279019, 7.072344], [10.982402, 8.733574, 7.192858], [10.284571, 3.746359, 19.661338], [8.286899, 2.528477, 18.447563], [8.294586, 2.567832, 15.927675], [8.279715, 4.950653, 14.260513], [10.28469, 3.735729, 12.942351], [8.30738, 0.175463, 19.661441], [6.224928, 13.234712, 18.450014], [6.229009, 13.273283, 15.930333], [6.304141, 1.378643, 14.267609], [8.292976, 0.167298, 12.949817], [10.239277, 10.888661, 19.662151], [8.241206, 9.663606, 18.450698], [8.2523, 9.700311, 15.932242], [8.235469, 12.085589, 14.267958], [10.228625, 10.873899, 12.942834], [8.263833, 7.313662, 19.6693], [6.267341, 6.101186, 18.447517], [6.26863, 6.135718, 15.927771], [6.265982, 8.511599, 14.265509], [8.264293, 7.297575, 12.939034], [6.284031, 3.746994, 19.659502], [4.289844, 2.525723, 18.443145], [4.295351, 2.565145, 15.921521], [4.280655, 4.946956, 14.253856], [6.280648, 3.747162, 12.947754], [4.309447, 0.175238, 19.659876], [2.226952, 13.240352, 18.442419], [2.232952, 13.274323, 15.919214], [2.303465, 1.379951, 14.264553], [4.313029, 0.166218, 12.951239], [6.24183, 10.884289, 19.666835], [4.24633, 9.67224, 18.442422], [4.249392, 9.704751, 15.921451], [4.244737, 12.083946, 14.25904], [6.251033, 10.86721, 12.94728], [4.26453, 7.320393, 19.660063], [2.269012, 6.099359, 18.446356], [2.276828, 6.130005, 15.923077], [2.250642, 8.507179, 14.267028], [4.259445, 7.315096, 12.948889], [2.288708, 3.744841, 19.658337], [0.291307, 2.526343, 18.444034], [0.295701, 2.56128, 15.922158], [0.280323, 4.950376, 14.261975], [2.284163, 3.740928, 12.938675], [0.31241, 0.173416, 19.657593], [10.219746, 13.239079, 18.445162], [10.225126, 13.27935, 15.924181], [10.293427, 1.377973, 14.256449], [0.307953, 0.157933, 12.946795], [2.245456, 10.889561, 19.660232], [0.247953, 9.670067, 18.447255], [0.251293, 9.702318, 15.924749], [0.230554, 12.08267, 14.267096], [2.237764, 10.868446, 12.949924], [0.268486, 7.317129, 19.662409], [10.263705, 6.099227, 18.446467], [10.269692, 6.134014, 15.927327], [10.252656, 8.513801, 14.255125], [0.259591, 7.304661, 12.932386]]}}, "notes_on_the_results": {"warnings": ["Whatever its alignment is said to be, the junction has next to no gap, by HSE06's or r²SCAN's edges or at the k-points of the strained stack. Electrons can then cross between the sheets, which the stack's coarse k-mesh counts badly, so the dipole, the barriers and the type of alignment are unreliable."]}, "run_times": ["r²SCAN+rVV10 relaxation of a free sheet in VASP, on 8×8 k-points, 2 runs (4 to 5 atoms): 721 to 1,366 s each on 16 vCPUs (AMD EPYC).", "r²SCAN and HSE06 bands of a free sheet in VASP, on 12×10 k-points (4 atoms): 320 s on 16 vCPUs (AMD EPYC).", "r²SCAN bands of a free sheet with spin–orbit coupling in VASP, on 36×30 k-points (4 atoms): 1,749 s on 16 vCPUs (AMD EPYC).", "r²SCAN and HSE06 bands of a free sheet in VASP, on 12×12 k-points (5 atoms): 525 s on 16 vCPUs (Intel Xeon).", "r²SCAN bands of a free sheet with spin–orbit coupling in VASP, on 24×24 k-points (5 atoms): 746 s on 16 vCPUs (AMD EPYC).", "r²SCAN+rVV10 search for the stack's spacing in VASP, on 2×2 k-points (100 atoms): 5,352 s on 60 vCPUs (AMD EPYC).", "r²SCAN+rVV10 relaxation of the stack in VASP, on 2×2 k-points, 4 runs (100 atoms): 1,773 to 4,700 s each on 60 vCPUs (AMD EPYC).", "r²SCAN+rVV10 energy and dipole of the stack in VASP, on 2×2 k-points (100 atoms): 881 s on 60 vCPUs (Intel Xeon).", "r²SCAN+rVV10 energy and dipole of the stack's lower sheet in VASP, on 2×2 k-points (40 atoms): 646 s on 60 vCPUs (AMD EPYC).", "r²SCAN+rVV10 energy and dipole of the stack's upper sheet in VASP, on 2×2 k-points (60 atoms): 736 s on 60 vCPUs (AMD EPYC)."]}